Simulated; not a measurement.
{"series": "Core levels after adsorption of HNEtMe on the metals, nitrides and oxides that meet in selective deposition", "what_changes": "the surface", "about": "These values are gathered from the members' own records, and the series may have further members that aren't given here. A pair of members is compared in the methods that have both. The methods disagree on it if two put it in opposite orders, each by more than any stated margin, and it's otherwise too close to tell if one is within that margin. Signs are counted likewise. A percentage is null where the mean size is within the margin. Agreement between methods doesn't show that they're right.", "quantities": [{"quantity": "N 1s binding energy from the Fermi level, in eV", "methods_and_checks": ["Plane-wave PAW DFT in VASP 6.6.1, as the difference of total energies with and without a core hole, corrected on a surface for the hole's periodic images. Each functional takes the same structure, which r²SCAN+rVV10 in our DFT code relaxed, mostly from a learned potential's proposal. Each element's binding energies are tied to one measured line, so the functionals' agreement on their size shows little, and it's their changes between members that test them. The runs have a frozen core, and on our test molecules r²SCAN's 2p shifts of Al, Si, P and S were on average 6 to 7% larger than all-electron PySCF's, by up to 0.6 eV, and some metals' were off by as large a share or more. A small shift whose initial- and final-state parts nearly cancel can be off by a larger one. A member with unlike atoms of an element gives the sort that its note names. Unless the quantity names an element, that atom can be of another element from one member to the next, as the one that binds comes first. Outside metals each face has its own zero, its vacuum level, so a change of binding energy between faces includes that of their potentials, and spectra wouldn't show it as it stands. Members can differ in their site and coverage, and their own records have the known errors."], "members": [{"member": "bare Cu(111)", "note": "1s of N in HNEtMe, bonded to H and 2 C, and to Cu of the surface; its sort is unchecked against measurements", "r²SCAN": 399.66, "RPBE": 399.7, "PBEsol": 399.69}, {"member": "bare Ru(0001)", "note": "1s of N in HNEtMe, bonded to H and 2 C, and to Ru of the surface; its sort is unchecked against measurements", "r²SCAN": 399.73, "RPBE": 399.74, "PBEsol": 399.76}, {"member": "Ru(0001), with a quarter layer of O in hcp hollows (2×2)", "note": "1s of N in HNEtMe, bonded to H and 2 C, and to Ru of the surface; its sort is unchecked against measurements", "r²SCAN": 399.59, "RPBE": 399.65, "PBEsol": 399.67}, {"member": "bare Mo(110)", "note": "1s of N in HNEtMe, bonded to H and 2 C, and to Mo of the surface; its sort is unchecked against measurements", "r²SCAN": 399.9, "RPBE": 399.91, "PBEsol": 399.95}, {"member": "bare TiN(100)", "note": "1s of N in HNEtMe, bonded to H and 2 C, and to Ti of the surface; its own record has a doubt; its sort is unchecked against measurements. With a hole in every cell the work function is under 2 eV, so the species probably draws too many electrons.", "r²SCAN": 401.01, "RPBE": 400.92, "PBEsol": 400.92}], "agreement": {"margin": 0.1, "all methods": {"on_each_member's_sign": {"agree": 5, "disagree": 0}, "on_each_pair's_order": {"agree": 7, "disagree": 0, "too_close_to_tell": 3}}, "RPBE against r²SCAN": {"on_each_member's_sign": {"agree": 5, "disagree": 0}, "on_each_pair's_order": {"agree": 7, "disagree": 0, "too_close_to_tell": 3}, "mean_difference": 0.006, "mean_absolute_difference_as_percent_of_the_mean_size": 0.0, "mean_absolute_difference_in_changes_between_members_as_percent_of_their_mean_size": 10.7}, "PBEsol against r²SCAN": {"on_each_member's_sign": {"agree": 5, "disagree": 0}, "on_each_pair's_order": {"agree": 7, "disagree": 0, "too_close_to_tell": 3}, "mean_difference": 0.02, "mean_absolute_difference_as_percent_of_the_mean_size": 0.0, "mean_absolute_difference_in_changes_between_members_as_percent_of_their_mean_size": 11.7}}}, {"quantity": "shift from free HNEtMe's N bonded to H and 2 C, in eV", "methods_and_checks": ["Plane-wave PAW DFT in VASP 6.6.1, as the difference of total energies with and without a core hole, corrected on a surface for the hole's periodic images. Each functional takes the same structure, which r²SCAN+rVV10 in our DFT code relaxed, mostly from a learned potential's proposal. Each element's binding energies are tied to one measured line, so the functionals' agreement on their size shows little, and it's their changes between members that test them. The runs have a frozen core, and on our test molecules r²SCAN's 2p shifts of Al, Si, P and S were on average 6 to 7% larger than all-electron PySCF's, by up to 0.6 eV, and some metals' were off by as large a share or more. A small shift whose initial- and final-state parts nearly cancel can be off by a larger one. A member with unlike atoms of an element gives the sort that its note names. Unless the quantity names an element, that atom can be of another element from one member to the next, as the one that binds comes first. Outside metals each face has its own zero, its vacuum level, so a change of binding energy between faces includes that of their potentials, and spectra wouldn't show it as it stands. Members can differ in their site and coverage, and their own records have the known errors."], "members": [{"member": "bare Cu(111)", "note": "1s of N in HNEtMe, bonded to H and 2 C, and to Cu of the surface; counted from free HNEtMe's N bonded to H and 2 C; its sort is unchecked against measurements", "r²SCAN": -0.13, "RPBE": -0.31, "PBEsol": -0.13}, {"member": "bare Ru(0001)", "note": "1s of N in HNEtMe, bonded to H and 2 C, and to Ru of the surface; counted from free HNEtMe's N bonded to H and 2 C; its sort is unchecked against measurements", "r²SCAN": 0.13, "RPBE": 0.0, "PBEsol": 0.2}, {"member": "Ru(0001), with a quarter layer of O in hcp hollows (2×2)", "note": "1s of N in HNEtMe, bonded to H and 2 C, and to Ru of the surface; counted from free HNEtMe's N bonded to H and 2 C; its sort is unchecked against measurements", "r²SCAN": 0.16, "RPBE": 0.06, "PBEsol": 0.23}, {"member": "bare Mo(110)", "note": "1s of N in HNEtMe, bonded to H and 2 C, and to Mo of the surface; counted from free HNEtMe's N bonded to H and 2 C; its sort is unchecked against measurements", "r²SCAN": -0.1, "RPBE": -0.26, "PBEsol": -0.06}, {"member": "bare TiN(100)", "note": "1s of N in HNEtMe, bonded to H and 2 C, and to Ti of the surface; counted from free HNEtMe's N bonded to H and 2 C; its own record has a doubt; its sort is unchecked against measurements. With a hole in every cell the work function is under 2 eV, so the species probably draws too many electrons.", "r²SCAN": -0.93, "RPBE": -1.07, "PBEsol": -0.92}, {"member": "hydroxylated monoclinic HfO₂(-111), with 2.3 terminal OH and 2.3 bridging OH per nm²", "note": "1s of N in HNEtMe, bonded to H and 2 C, and to Hf of the surface; counted from free HNEtMe's N bonded to H and 2 C; its sort is unchecked against measurements", "r²SCAN": -0.32, "HSE06": -0.23, "PBEsol": -0.36}, {"member": "amorphous SiO₂ with 4.1 OH per nm²", "note": "1s of N in HNEtMe (which has no bond to the surface), bonded to H and 2 C; counted from free HNEtMe's N bonded to H and 2 C; its sort is unchecked against measurements", "r²SCAN": 0.66, "HSE06": 0.7, "PBEsol": 0.6}, {"member": "α-cristobalite SiO₂(101) with 4.9 single silanols per nm²", "note": "1s of N in HNEtMe (which has no bond to the surface), bonded to H and 2 C; counted from free HNEtMe's N bonded to H and 2 C; its sort is unchecked against measurements", "r²SCAN": 0.79, "HSE06": 0.83, "PBEsol": 0.76}], "agreement": {"margin": 0.1, "all methods": {"on_each_member's_sign": {"agree": 5, "disagree": 0, "too_close_to_tell": 3}, "on_each_pair's_order": {"agree": 26, "disagree": 0, "too_close_to_tell": 2}}, "PBEsol against r²SCAN": {"on_each_member's_sign": {"agree": 7, "disagree": 0, "too_close_to_tell": 1}, "on_each_pair's_order": {"agree": 26, "disagree": 0, "too_close_to_tell": 2}, "mean_difference": 0.0075, "mean_absolute_difference_as_percent_of_the_mean_size": 9.9, "mean_absolute_difference_in_changes_between_members_as_percent_of_their_mean_size": 9.3}, "RPBE against r²SCAN": {"on_each_member's_sign": {"agree": 2, "disagree": 0, "too_close_to_tell": 3}, "on_each_pair's_order": {"agree": 8, "disagree": 0, "too_close_to_tell": 2}, "mean_difference": -0.142, "mean_absolute_difference_as_percent_of_the_mean_size": 49.0, "mean_absolute_difference_in_changes_between_members_as_percent_of_their_mean_size": 7.8}, "HSE06 against r²SCAN": {"on_each_member's_sign": {"agree": 3, "disagree": 0}, "on_each_pair's_order": {"agree": 3, "disagree": 0}, "mean_difference": 0.0567, "mean_absolute_difference_as_percent_of_the_mean_size": 9.6, "mean_absolute_difference_in_changes_between_members_as_percent_of_their_mean_size": 4.5}}}, {"quantity": "C 1s binding energy from the Fermi level, in eV", "methods_and_checks": ["Plane-wave PAW DFT in VASP 6.6.1, as the difference of total energies with and without a core hole, corrected on a surface for the hole's periodic images. Each functional takes the same structure, which r²SCAN+rVV10 in our DFT code relaxed, mostly from a learned potential's proposal. Each element's binding energies are tied to one measured line, so the functionals' agreement on their size shows little, and it's their changes between members that test them. The runs have a frozen core, and on our test molecules r²SCAN's 2p shifts of Al, Si, P and S were on average 6 to 7% larger than all-electron PySCF's, by up to 0.6 eV, and some metals' were off by as large a share or more. A small shift whose initial- and final-state parts nearly cancel can be off by a larger one. A member with unlike atoms of an element gives the sort that its note names. Unless the quantity names an element, that atom can be of another element from one member to the next, as the one that binds comes first. Outside metals each face has its own zero, its vacuum level, so a change of binding energy between faces includes that of their potentials, and spectra wouldn't show it as it stands. Members can differ in their site and coverage, and their own records have the known errors."], "members": [{"member": "bare Cu(111)", "note": "1s of C in HNEtMe, bonded to 3 H and N; its sort is unchecked against measurements", "r²SCAN": 285.81, "RPBE": 285.81, "PBEsol": 285.69}, {"member": "bare Ru(0001)", "note": "1s of C in HNEtMe, bonded to 3 H and N; its sort is unchecked against measurements", "r²SCAN": 285.61, "RPBE": 285.57, "PBEsol": 285.46}, {"member": "Ru(0001), with a quarter layer of O in hcp hollows (2×2)", "note": "1s of C in HNEtMe, bonded to 2 H, N and C; its sort is unchecked against measurements", "r²SCAN": 285.41, "RPBE": 285.44, "PBEsol": 285.37}, {"member": "bare Mo(110)", "note": "1s of C in HNEtMe, bonded to 3 H and N; its sort is unchecked against measurements", "r²SCAN": 285.86, "RPBE": 285.81, "PBEsol": 285.73}, {"member": "bare TiN(100)", "note": "1s of C in HNEtMe, bonded to 3 H and N; its own record has a doubt; its sort is unchecked against measurements. With a hole in every cell the work function is under 2 eV, so the species probably draws too many electrons.", "r²SCAN": 287.15, "RPBE": 287.0, "PBEsol": 286.94}]}, {"quantity": "shift from free HNEtMe's C bonded to 3 H and N, in eV", "methods_and_checks": ["Plane-wave PAW DFT in VASP 6.6.1, as the difference of total energies with and without a core hole, corrected on a surface for the hole's periodic images. Each functional takes the same structure, which r²SCAN+rVV10 in our DFT code relaxed, mostly from a learned potential's proposal. Each element's binding energies are tied to one measured line, so the functionals' agreement on their size shows little, and it's their changes between members that test them. The runs have a frozen core, and on our test molecules r²SCAN's 2p shifts of Al, Si, P and S were on average 6 to 7% larger than all-electron PySCF's, by up to 0.6 eV, and some metals' were off by as large a share or more. A small shift whose initial- and final-state parts nearly cancel can be off by a larger one. A member with unlike atoms of an element gives the sort that its note names. Unless the quantity names an element, that atom can be of another element from one member to the next, as the one that binds comes first. Outside metals each face has its own zero, its vacuum level, so a change of binding energy between faces includes that of their potentials, and spectra wouldn't show it as it stands. Members can differ in their site and coverage, and their own records have the known errors."], "members": [{"member": "bare Cu(111)", "note": "1s of C in HNEtMe, bonded to 3 H and N; counted from free HNEtMe's C bonded to 3 H and N; its sort is unchecked against measurements", "r²SCAN": -0.65, "RPBE": -0.84, "PBEsol": -0.7}, {"member": "bare Ru(0001)", "note": "1s of C in HNEtMe, bonded to 3 H and N; counted from free HNEtMe's C bonded to 3 H and N; its sort is unchecked against measurements", "r²SCAN": -0.65, "RPBE": -0.82, "PBEsol": -0.68}, {"member": "Ru(0001), with a quarter layer of O in hcp hollows (2×2)", "note": "1s of C in HNEtMe, bonded to 3 H and N; counted from free HNEtMe's C bonded to 3 H and N; its sort is unchecked against measurements", "r²SCAN": -0.68, "RPBE": -0.79, "PBEsol": -0.67}, {"member": "bare Mo(110)", "note": "1s of C in HNEtMe, bonded to 3 H and N; counted from free HNEtMe's C bonded to 3 H and N; its sort is unchecked against measurements", "r²SCAN": -0.82, "RPBE": -1.0, "PBEsol": -0.85}, {"member": "bare TiN(100)", "note": "1s of C in HNEtMe, bonded to 3 H and N; counted from free HNEtMe's C bonded to 3 H and N; its own record has a doubt; its sort is unchecked against measurements. With a hole in every cell the work function is under 2 eV, so the species probably draws too many electrons.", "r²SCAN": -1.45, "RPBE": -1.64, "PBEsol": -1.47}, {"member": "hydroxylated monoclinic HfO₂(-111), with 2.3 terminal OH and 2.3 bridging OH per nm²", "note": "1s of C in HNEtMe, bonded to 3 H and N; counted from free HNEtMe's C bonded to 3 H and N; its sort is unchecked against measurements", "r²SCAN": -0.74, "HSE06": -0.71, "PBEsol": -0.8}, {"member": "amorphous SiO₂ with 4.1 OH per nm²", "note": "1s of C in HNEtMe (which has no bond to the surface), bonded to 3 H and N; counted from free HNEtMe's C bonded to 3 H and N; its sort is unchecked against measurements", "r²SCAN": 0.11, "HSE06": 0.11, "PBEsol": 0.04}, {"member": "α-cristobalite SiO₂(101) with 4.9 single silanols per nm²", "note": "1s of C in HNEtMe (which has no bond to the surface), bonded to 3 H and N; counted from free HNEtMe's C bonded to 3 H and N; its sort is unchecked against measurements", "r²SCAN": 0.37, "HSE06": 0.37, "PBEsol": 0.32}], "agreement": {"margin": 0.1, "all methods": {"on_each_member's_sign": {"agree": 7, "disagree": 0, "too_close_to_tell": 1}, "on_each_pair's_order": {"agree": 21, "disagree": 0, "too_close_to_tell": 7}}, "PBEsol against r²SCAN": {"on_each_member's_sign": {"agree": 7, "disagree": 0, "too_close_to_tell": 1}, "on_each_pair's_order": {"agree": 21, "disagree": 0, "too_close_to_tell": 7}, "mean_difference": -0.0375, "mean_absolute_difference_as_percent_of_the_mean_size": 5.9, "mean_absolute_difference_in_changes_between_members_as_percent_of_their_mean_size": 4.7}, "RPBE against r²SCAN": {"on_each_member's_sign": {"agree": 5, "disagree": 0}, "on_each_pair's_order": {"agree": 7, "disagree": 0, "too_close_to_tell": 3}, "mean_difference": -0.168, "mean_absolute_difference_as_percent_of_the_mean_size": 19.8, "mean_absolute_difference_in_changes_between_members_as_percent_of_their_mean_size": 10.2}, "HSE06 against r²SCAN": {"on_each_member's_sign": {"agree": 3, "disagree": 0}, "on_each_pair's_order": {"agree": 3, "disagree": 0}, "mean_difference": 0.01, "mean_absolute_difference_as_percent_of_the_mean_size": 2.5, "mean_absolute_difference_in_changes_between_members_as_percent_of_their_mean_size": 2.7}}}, {"quantity": "shift from free HNEtMe's C bonded to 2 H, N and C, in eV", "methods_and_checks": ["Plane-wave PAW DFT in VASP 6.6.1, as the difference of total energies with and without a core hole, corrected on a surface for the hole's periodic images. Each functional takes the same structure, which r²SCAN+rVV10 in our DFT code relaxed, mostly from a learned potential's proposal. Each element's binding energies are tied to one measured line, so the functionals' agreement on their size shows little, and it's their changes between members that test them. The runs have a frozen core, and on our test molecules r²SCAN's 2p shifts of Al, Si, P and S were on average 6 to 7% larger than all-electron PySCF's, by up to 0.6 eV, and some metals' were off by as large a share or more. A small shift whose initial- and final-state parts nearly cancel can be off by a larger one. A member with unlike atoms of an element gives the sort that its note names. Unless the quantity names an element, that atom can be of another element from one member to the next, as the one that binds comes first. Outside metals each face has its own zero, its vacuum level, so a change of binding energy between faces includes that of their potentials, and spectra wouldn't show it as it stands. Members can differ in their site and coverage, and their own records have the known errors."], "members": [{"member": "bare Cu(111)", "note": "1s of C in HNEtMe, bonded to 2 H, N and C; counted from free HNEtMe's C bonded to 2 H, N and C; its own record has a doubt; its sort is unchecked against measurements. With a hole in every cell the work function is under 2 eV, so the species probably draws too many electrons.", "r²SCAN": -0.52, "RPBE": -0.7, "PBEsol": -0.57}, {"member": "bare Ru(0001)", "note": "1s of C in HNEtMe, bonded to 2 H, N and C; counted from free HNEtMe's C bonded to 2 H, N and C; its sort is unchecked against measurements", "r²SCAN": -0.51, "RPBE": -0.67, "PBEsol": -0.54}, {"member": "Ru(0001), with a quarter layer of O in hcp hollows (2×2)", "note": "1s of C in HNEtMe, bonded to 2 H, N and C; counted from free HNEtMe's C bonded to 2 H, N and C; its sort is unchecked against measurements", "r²SCAN": -0.69, "RPBE": -0.8, "PBEsol": -0.69}, {"member": "bare Mo(110)", "note": "1s of C in HNEtMe, bonded to 2 H, N and C; counted from free HNEtMe's C bonded to 2 H, N and C; its sort is unchecked against measurements", "r²SCAN": -0.63, "RPBE": -0.81, "PBEsol": -0.66}, {"member": "bare TiN(100)", "note": "1s of C in HNEtMe, bonded to 2 H, N and C; counted from free HNEtMe's C bonded to 2 H, N and C; its own record has a doubt; its sort is unchecked against measurements. With a hole in every cell the work function is under 2 eV, so the species probably draws too many electrons.", "r²SCAN": -1.28, "RPBE": -1.46, "PBEsol": -1.31}, {"member": "hydroxylated monoclinic HfO₂(-111), with 2.3 terminal OH and 2.3 bridging OH per nm²", "note": "1s of C in HNEtMe, bonded to 2 H, N and C; counted from free HNEtMe's C bonded to 2 H, N and C; its sort is unchecked against measurements", "r²SCAN": -0.45, "HSE06": -0.41, "PBEsol": -0.52}, {"member": "amorphous SiO₂ with 4.1 OH per nm²", "note": "1s of C in HNEtMe (which has no bond to the surface), bonded to 2 H, N and C; counted from free HNEtMe's C bonded to 2 H, N and C; its sort is unchecked against measurements", "r²SCAN": 0.13, "HSE06": 0.13, "PBEsol": 0.05}, {"member": "α-cristobalite SiO₂(101) with 4.9 single silanols per nm²", "note": "1s of C in HNEtMe (which has no bond to the surface), bonded to 2 H, N and C; counted from free HNEtMe's C bonded to 2 H, N and C; its sort is unchecked against measurements", "r²SCAN": 0.31, "HSE06": 0.31, "PBEsol": 0.26}], "agreement": {"margin": 0.1, "all methods": {"on_each_member's_sign": {"agree": 7, "disagree": 0, "too_close_to_tell": 1}, "on_each_pair's_order": {"agree": 22, "disagree": 0, "too_close_to_tell": 6}}, "PBEsol against r²SCAN": {"on_each_member's_sign": {"agree": 7, "disagree": 0, "too_close_to_tell": 1}, "on_each_pair's_order": {"agree": 23, "disagree": 0, "too_close_to_tell": 5}, "mean_difference": -0.0425, "mean_absolute_difference_as_percent_of_the_mean_size": 7.5, "mean_absolute_difference_in_changes_between_members_as_percent_of_their_mean_size": 5.3}, "RPBE against r²SCAN": {"on_each_member's_sign": {"agree": 5, "disagree": 0}, "on_each_pair's_order": {"agree": 7, "disagree": 0, "too_close_to_tell": 3}, "mean_difference": -0.162, "mean_absolute_difference_as_percent_of_the_mean_size": 22.3, "mean_absolute_difference_in_changes_between_members_as_percent_of_their_mean_size": 9.4}, "HSE06 against r²SCAN": {"on_each_member's_sign": {"agree": 3, "disagree": 0}, "on_each_pair's_order": {"agree": 3, "disagree": 0}, "mean_difference": 0.0133, "mean_absolute_difference_as_percent_of_the_mean_size": 4.5, "mean_absolute_difference_in_changes_between_members_as_percent_of_their_mean_size": 5.3}}}, {"quantity": "shift from free HNEtMe's C bonded to 3 H and C, in eV", "methods_and_checks": ["Plane-wave PAW DFT in VASP 6.6.1, as the difference of total energies with and without a core hole, corrected on a surface for the hole's periodic images. Each functional takes the same structure, which r²SCAN+rVV10 in our DFT code relaxed, mostly from a learned potential's proposal. Each element's binding energies are tied to one measured line, so the functionals' agreement on their size shows little, and it's their changes between members that test them. The runs have a frozen core, and on our test molecules r²SCAN's 2p shifts of Al, Si, P and S were on average 6 to 7% larger than all-electron PySCF's, by up to 0.6 eV, and some metals' were off by as large a share or more. A small shift whose initial- and final-state parts nearly cancel can be off by a larger one. A member with unlike atoms of an element gives the sort that its note names. Unless the quantity names an element, that atom can be of another element from one member to the next, as the one that binds comes first. Outside metals each face has its own zero, its vacuum level, so a change of binding energy between faces includes that of their potentials, and spectra wouldn't show it as it stands. Members can differ in their site and coverage, and their own records have the known errors."], "members": [{"member": "bare Cu(111)", "note": "1s of C in HNEtMe, bonded to 3 H and C; counted from free HNEtMe's C bonded to 3 H and C; its own record has a doubt; its sort is unchecked against measurements. With a hole in every cell the work function is under 2 eV, so the species probably draws too many electrons.", "r²SCAN": -0.8, "RPBE": -0.98, "PBEsol": -0.86}, {"member": "bare Ru(0001)", "note": "1s of C in HNEtMe, bonded to 3 H and C; counted from free HNEtMe's C bonded to 3 H and C; its sort is unchecked against measurements", "r²SCAN": -0.85, "RPBE": -1.01, "PBEsol": -0.88}, {"member": "Ru(0001), with a quarter layer of O in hcp hollows (2×2)", "note": "1s of C in HNEtMe, bonded to 3 H and C; counted from free HNEtMe's C bonded to 3 H and C; its own record has a doubt; its sort is unchecked against measurements. With a hole in every cell the work function is under 2 eV, so the species probably draws too many electrons.", "r²SCAN": -0.14, "RPBE": -0.15, "PBEsol": -0.1}, {"member": "bare Mo(110)", "note": "1s of C in HNEtMe, bonded to 3 H and C; counted from free HNEtMe's C bonded to 3 H and C; its sort is unchecked against measurements", "r²SCAN": -0.94, "RPBE": -1.12, "PBEsol": -0.98}, {"member": "bare TiN(100)", "note": "1s of C in HNEtMe, bonded to 3 H and C; counted from free HNEtMe's C bonded to 3 H and C; its own record has a doubt; its sort is unchecked against measurements. With a hole in every cell the work function is under 2 eV, so the species probably draws too many electrons.", "r²SCAN": -1.44, "RPBE": -1.64, "PBEsol": -1.48}, {"member": "hydroxylated monoclinic HfO₂(-111), with 2.3 terminal OH and 2.3 bridging OH per nm²", "note": "1s of C in HNEtMe, bonded to 3 H and C; counted from free HNEtMe's C bonded to 3 H and C; its sort is unchecked against measurements", "r²SCAN": -0.63, "HSE06": -0.62, "PBEsol": -0.7}, {"member": "amorphous SiO₂ with 4.1 OH per nm²", "note": "1s of C in HNEtMe (which has no bond to the surface), bonded to 3 H and C; counted from free HNEtMe's C bonded to 3 H and C; its sort is unchecked against measurements", "r²SCAN": -0.45, "HSE06": -0.45, "PBEsol": -0.54}, {"member": "α-cristobalite SiO₂(101) with 4.9 single silanols per nm²", "note": "1s of C in HNEtMe (which has no bond to the surface), bonded to 3 H and C; counted from free HNEtMe's C bonded to 3 H and C; its sort is unchecked against measurements", "r²SCAN": -0.24, "HSE06": -0.24, "PBEsol": -0.3}], "agreement": {"margin": 0.1, "all methods": {"on_each_member's_sign": {"agree": 7, "disagree": 0, "too_close_to_tell": 1}, "on_each_pair's_order": {"agree": 25, "disagree": 0, "too_close_to_tell": 3}}, "PBEsol against r²SCAN": {"on_each_member's_sign": {"agree": 7, "disagree": 0, "too_close_to_tell": 1}, "on_each_pair's_order": {"agree": 25, "disagree": 0, "too_close_to_tell": 3}, "mean_difference": -0.0437, "mean_absolute_difference_as_percent_of_the_mean_size": 7.8, "mean_absolute_difference_in_changes_between_members_as_percent_of_their_mean_size": 8.5}, "RPBE against r²SCAN": {"on_each_member's_sign": {"agree": 5, "disagree": 0}, "on_each_pair's_order": {"agree": 8, "disagree": 0, "too_close_to_tell": 2}, "mean_difference": -0.146, "mean_absolute_difference_as_percent_of_the_mean_size": 17.5, "mean_absolute_difference_in_changes_between_members_as_percent_of_their_mean_size": 14.6}, "HSE06 against r²SCAN": {"on_each_member's_sign": {"agree": 3, "disagree": 0}, "on_each_pair's_order": {"agree": 3, "disagree": 0}, "mean_difference": 0.00333, "mean_absolute_difference_as_percent_of_the_mean_size": 0.8, "mean_absolute_difference_in_changes_between_members_as_percent_of_their_mean_size": 2.6}}}, {"quantity": "shift from the substrate's own line, of a surface atom that the species has changed, in eV", "methods_and_checks": ["Plane-wave PAW DFT in VASP 6.6.1, as the difference of total energies with and without a core hole, corrected on a surface for the hole's periodic images. Each functional takes the same structure, which r²SCAN+rVV10 in our DFT code relaxed, mostly from a learned potential's proposal. Each element's binding energies are tied to one measured line, so the functionals' agreement on their size shows little, and it's their changes between members that test them. The runs have a frozen core, and on our test molecules r²SCAN's 2p shifts of Al, Si, P and S were on average 6 to 7% larger than all-electron PySCF's, by up to 0.6 eV, and some metals' were off by as large a share or more. A small shift whose initial- and final-state parts nearly cancel can be off by a larger one. A member with unlike atoms of an element gives the sort that its note names. Unless the quantity names an element, that atom can be of another element from one member to the next, as the one that binds comes first. Outside metals each face has its own zero, its vacuum level, so a change of binding energy between faces includes that of their potentials, and spectra wouldn't show it as it stands. Members can differ in their site and coverage, and their own records have the known errors."], "members": [{"member": "bare Cu(111)", "note": "2p3/2 of surface Cu bonded to 9 Cu, and to N of the species; its sort is unchecked against measurements", "r²SCAN": -0.32, "RPBE": -0.32, "PBEsol": -0.32}, {"member": "bare Ru(0001)", "note": "3d5/2 of surface Ru bonded to 9 Ru, and to N of the species; its sort is unchecked against measurements", "r²SCAN": -0.18, "RPBE": -0.18, "PBEsol": -0.14}, {"member": "Ru(0001), with a quarter layer of O in hcp hollows (2×2)", "note": "3d5/2 of surface Ru bonded to 9 Ru, and to N of the species; its sort is unchecked against measurements", "r²SCAN": -0.33, "RPBE": -0.31, "PBEsol": -0.27}, {"member": "bare Mo(110)", "note": "3d5/2 of surface Mo bonded to 10 Mo, and to N of the species; its sort is unchecked against measurements", "r²SCAN": -0.06, "RPBE": -0.09, "PBEsol": -0.08}, {"member": "bare TiN(100)", "note": "2p3/2 of surface Ti bonded to 5 N, and to N of the species; its sort is unchecked against measurements", "r²SCAN": 0.17, "RPBE": 0.13, "PBEsol": 0.13}, {"member": "hydroxylated monoclinic HfO₂(-111), with 2.3 terminal OH and 2.3 bridging OH per nm²", "note": "4f7/2 of surface Hf bonded to 6 O, and to N of the species; its sort is unchecked against measurements", "r²SCAN": 0.14, "HSE06": 0.16, "PBEsol": 0.13}], "agreement": {"margin": 0.1, "all methods": {"on_each_member's_sign": {"agree": 5, "disagree": 0, "too_close_to_tell": 1}, "on_each_pair's_order": {"agree": 12, "disagree": 0, "too_close_to_tell": 3}}, "PBEsol against r²SCAN": {"on_each_member's_sign": {"agree": 5, "disagree": 0, "too_close_to_tell": 1}, "on_each_pair's_order": {"agree": 12, "disagree": 0, "too_close_to_tell": 3}, "mean_difference": 0.005, "mean_absolute_difference_as_percent_of_the_mean_size": 14.2, "mean_absolute_difference_in_changes_between_members_as_percent_of_their_mean_size": 17.2}, "RPBE against r²SCAN": {"on_each_member's_sign": {"agree": 4, "disagree": 0, "too_close_to_tell": 1}, "on_each_pair's_order": {"agree": 8, "disagree": 0, "too_close_to_tell": 2}, "mean_difference": -0.01, "mean_absolute_difference_as_percent_of_the_mean_size": 8.5, "mean_absolute_difference_in_changes_between_members_as_percent_of_their_mean_size": 11.9}}}, {"quantity": "N 1s binding energy from the clean face's vacuum level, in eV", "methods_and_checks": ["Plane-wave PAW DFT in VASP 6.6.1, as the difference of total energies with and without a core hole, corrected on a surface for the hole's periodic images. Each functional takes the same structure, which r²SCAN+rVV10 in our DFT code relaxed, mostly from a learned potential's proposal. Each element's binding energies are tied to one measured line, so the functionals' agreement on their size shows little, and it's their changes between members that test them. The runs have a frozen core, and on our test molecules r²SCAN's 2p shifts of Al, Si, P and S were on average 6 to 7% larger than all-electron PySCF's, by up to 0.6 eV, and some metals' were off by as large a share or more. A small shift whose initial- and final-state parts nearly cancel can be off by a larger one. A member with unlike atoms of an element gives the sort that its note names. Unless the quantity names an element, that atom can be of another element from one member to the next, as the one that binds comes first. Outside metals each face has its own zero, its vacuum level, so a change of binding energy between faces includes that of their potentials, and spectra wouldn't show it as it stands. Members can differ in their site and coverage, and their own records have the known errors."], "members": [{"member": "hydroxylated monoclinic HfO₂(-111), with 2.3 terminal OH and 2.3 bridging OH per nm²", "note": "1s of N in HNEtMe, bonded to H and 2 C, and to Hf of the surface; its sort is unchecked against measurements", "r²SCAN": 404.32, "HSE06": 404.42, "PBEsol": 404.38}, {"member": "amorphous SiO₂ with 4.1 OH per nm²", "note": "1s of N in HNEtMe (which has no bond to the surface), bonded to H and 2 C; its sort is unchecked against measurements", "r²SCAN": 405.3, "HSE06": 405.35, "PBEsol": 405.34}, {"member": "α-cristobalite SiO₂(101) with 4.9 single silanols per nm²", "note": "1s of N in HNEtMe (which has no bond to the surface), bonded to H and 2 C; its sort is unchecked against measurements", "r²SCAN": 405.43, "HSE06": 405.48, "PBEsol": 405.5}], "agreement": {"margin": 0.1, "all methods": {"on_each_member's_sign": {"agree": 3, "disagree": 0}, "on_each_pair's_order": {"agree": 3, "disagree": 0}}, "HSE06 against r²SCAN": {"on_each_member's_sign": {"agree": 3, "disagree": 0}, "on_each_pair's_order": {"agree": 3, "disagree": 0}, "mean_difference": 0.0667, "mean_absolute_difference_as_percent_of_the_mean_size": 0.0, "mean_absolute_difference_in_changes_between_members_as_percent_of_their_mean_size": 4.5}, "PBEsol against r²SCAN": {"on_each_member's_sign": {"agree": 3, "disagree": 0}, "on_each_pair's_order": {"agree": 3, "disagree": 0}, "mean_difference": 0.0567, "mean_absolute_difference_as_percent_of_the_mean_size": 0.0, "mean_absolute_difference_in_changes_between_members_as_percent_of_their_mean_size": 2.7}}}, {"quantity": "C 1s binding energy from the clean face's vacuum level, in eV", "methods_and_checks": ["Plane-wave PAW DFT in VASP 6.6.1, as the difference of total energies with and without a core hole, corrected on a surface for the hole's periodic images. Each functional takes the same structure, which r²SCAN+rVV10 in our DFT code relaxed, mostly from a learned potential's proposal. Each element's binding energies are tied to one measured line, so the functionals' agreement on their size shows little, and it's their changes between members that test them. The runs have a frozen core, and on our test molecules r²SCAN's 2p shifts of Al, Si, P and S were on average 6 to 7% larger than all-electron PySCF's, by up to 0.6 eV, and some metals' were off by as large a share or more. A small shift whose initial- and final-state parts nearly cancel can be off by a larger one. A member with unlike atoms of an element gives the sort that its note names. Unless the quantity names an element, that atom can be of another element from one member to the next, as the one that binds comes first. Outside metals each face has its own zero, its vacuum level, so a change of binding energy between faces includes that of their potentials, and spectra wouldn't show it as it stands. Members can differ in their site and coverage, and their own records have the known errors."], "members": [{"member": "hydroxylated monoclinic HfO₂(-111), with 2.3 terminal OH and 2.3 bridging OH per nm²", "note": "1s of C in HNEtMe, bonded to 3 H and N; its sort is unchecked against measurements", "r²SCAN": 290.57, "HSE06": 290.61, "PBEsol": 290.52}, {"member": "amorphous SiO₂ with 4.1 OH per nm²", "note": "1s of C in HNEtMe (which has no bond to the surface), bonded to 2 H, N and C; its sort is unchecked against measurements", "r²SCAN": 291.45, "HSE06": 291.48, "PBEsol": 291.42}, {"member": "α-cristobalite SiO₂(101) with 4.9 single silanols per nm²", "note": "1s of C in HNEtMe (which has no bond to the surface), bonded to 2 H, N and C; its sort is unchecked against measurements", "r²SCAN": 291.63, "HSE06": 291.66, "PBEsol": 291.62}]}]}